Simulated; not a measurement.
{"series": "A free film of a compound in the phase polar orthorhombic (Pca2₁) with (111) faces, 5 layers of cations thick, at its crystal's own lattice, with 1 × (F⁻ added on the polarisation's positive face and H⁺ added on its negative one) in the cell", "what_changes": "the compound", "about": "These values are gathered from the members' own records, and the series may have further members that aren't given here. A pair of members is compared in the methods that have both. The methods disagree on it if two put it in opposite orders, each by more than any stated margin, and it's otherwise too close to tell if one is within that margin. Signs are counted likewise. A percentage is null where the mean size is within the margin. Agreement between methods doesn't show that they're right.", "quantities": [{"quantity": "the mean surface energy of its two faces, against free HF at 0 K, in J/m²", "methods_and_checks": ["Single points, in VASP unless another code is named, on r²SCAN+rVV10 structures that the learned potential PET-MAD searched, at 0 K with static nuclei. One-shot HSE06 is HSE06's energy and levels on r²SCAN+rVV10's orbitals, without self-consistency. It hasn't been checked against measurements. A search with twice the effort, from another seed, found a lower form, by over 0.02 J/m², in 3 of 34 films with an ending or moved ions that keep their phase. The largest gain was 0.09 J/m², or 8% of their mean surface energy. The records give the forms so found, but a film with no such start may have missed as much."], "members": [{"member": "HfO2", "r²SCAN+rVV10": 1.201, "r²SCAN": 0.968, "PBEsol": 0.92, "LDA": 1.104, "one-shot HSE06": 0.871}, {"member": "ZrO2", "r²SCAN+rVV10": 1.084, "r²SCAN": 0.873, "PBEsol": 0.851, "LDA": 1.028, "one-shot HSE06": 0.815}, {"member": "Hf0.5Zr0.5O2", "r²SCAN+rVV10": 1.141, "r²SCAN": 0.921, "PBEsol": 0.888, "LDA": 1.067, "one-shot HSE06": 0.852}], "agreement": {"margin": 0.02, "all methods": {"on_each_member's_sign": {"agree": 3, "disagree": 0}, "on_each_pair's_order": {"agree": 2, "disagree": 0, "too_close_to_tell": 1}}, "r²SCAN against r²SCAN+rVV10": {"on_each_member's_sign": {"agree": 3, "disagree": 0}, "on_each_pair's_order": {"agree": 3, "disagree": 0}, "mean_difference": -0.221, "mean_absolute_difference_as_percent_of_the_mean_size": 19.4, "mean_absolute_difference_in_changes_between_members_as_percent_of_their_mean_size": 18.8}, "PBEsol against r²SCAN+rVV10": {"on_each_member's_sign": {"agree": 3, "disagree": 0}, "on_each_pair's_order": {"agree": 3, "disagree": 0}, "mean_difference": -0.256, "mean_absolute_difference_as_percent_of_the_mean_size": 22.4, "mean_absolute_difference_in_changes_between_members_as_percent_of_their_mean_size": 41.0}, "LDA against r²SCAN+rVV10": {"on_each_member's_sign": {"agree": 3, "disagree": 0}, "on_each_pair's_order": {"agree": 3, "disagree": 0}, "mean_difference": -0.0757, "mean_absolute_difference_as_percent_of_the_mean_size": 6.6, "mean_absolute_difference_in_changes_between_members_as_percent_of_their_mean_size": 35.0}, "one-shot HSE06 against r²SCAN+rVV10": {"on_each_member's_sign": {"agree": 3, "disagree": 0}, "on_each_pair's_order": {"agree": 2, "disagree": 0, "too_close_to_tell": 1}, "mean_difference": -0.296, "mean_absolute_difference_as_percent_of_the_mean_size": 25.9, "mean_absolute_difference_in_changes_between_members_as_percent_of_their_mean_size": 52.1}}}, {"quantity": "the film's energy over the compound's usual crystal, against free HF at 0 K, in meV per cation", "methods_and_checks": ["Single points, in VASP unless another code is named, on r²SCAN+rVV10 structures that the learned potential PET-MAD searched, at 0 K with static nuclei. One-shot HSE06 is HSE06's energy and levels on r²SCAN+rVV10's orbitals, without self-consistency. It hasn't been checked against measurements. A search with twice the effort, from another seed, found a lower form, by over 0.02 J/m², in 3 of 34 films with an ending or moved ions that keep their phase. The largest gain was 0.09 J/m², or 8% of their mean surface energy. The records give the forms so found, but a film with no such start may have missed as much."], "members": [{"member": "HfO2", "r²SCAN+rVV10": 381.5, "r²SCAN": 333.0, "PBEsol": 317.9, "LDA": 358.2, "one-shot HSE06": 315.9}, {"member": "ZrO2", "r²SCAN+rVV10": 344.4, "r²SCAN": 299.2, "PBEsol": 295.3, "LDA": 333.6, "one-shot HSE06": 295.1}, {"member": "Hf0.5Zr0.5O2", "r²SCAN+rVV10": 361.9, "r²SCAN": 315.4, "PBEsol": 306.8, "LDA": 345.7, "one-shot HSE06": 307.5}], "agreement": {"margin": 3.0, "all methods": {"on_each_member's_sign": {"agree": 3, "disagree": 0}, "on_each_pair's_order": {"agree": 3, "disagree": 0}}, "r²SCAN against r²SCAN+rVV10": {"on_each_member's_sign": {"agree": 3, "disagree": 0}, "on_each_pair's_order": {"agree": 3, "disagree": 0}, "mean_difference": -46.7, "mean_absolute_difference_as_percent_of_the_mean_size": 12.9, "mean_absolute_difference_in_changes_between_members_as_percent_of_their_mean_size": 8.9}, "PBEsol against r²SCAN+rVV10": {"on_each_member's_sign": {"agree": 3, "disagree": 0}, "on_each_pair's_order": {"agree": 3, "disagree": 0}, "mean_difference": -55.9, "mean_absolute_difference_as_percent_of_the_mean_size": 15.4, "mean_absolute_difference_in_changes_between_members_as_percent_of_their_mean_size": 39.1}, "LDA against r²SCAN+rVV10": {"on_each_member's_sign": {"agree": 3, "disagree": 0}, "on_each_pair's_order": {"agree": 3, "disagree": 0}, "mean_difference": -16.8, "mean_absolute_difference_as_percent_of_the_mean_size": 4.6, "mean_absolute_difference_in_changes_between_members_as_percent_of_their_mean_size": 33.7}, "one-shot HSE06 against r²SCAN+rVV10": {"on_each_member's_sign": {"agree": 3, "disagree": 0}, "on_each_pair's_order": {"agree": 3, "disagree": 0}, "mean_difference": -56.4, "mean_absolute_difference_as_percent_of_the_mean_size": 15.6, "mean_absolute_difference_in_changes_between_members_as_percent_of_their_mean_size": 43.9}}}, {"quantity": "the film's gap, in eV", "methods_and_checks": ["Single points, in VASP unless another code is named, on r²SCAN+rVV10 structures that the learned potential PET-MAD searched, at 0 K with static nuclei. One-shot HSE06 is HSE06's energy and levels on r²SCAN+rVV10's orbitals, without self-consistency. The crystals' ionisation energies in HSE06, one-shot or self-consistent, against 9 from photoemission on oxides and GaN: 7% off on average (our mark is 10%), and 3 are too large in size; the changes between them are 71% off (mark 50%), and 24 of 27 go the right way. This missed our marks. A search with twice the effort, from another seed, found a lower form, by over 0.02 J/m², in 3 of 34 films with an ending or moved ions that keep their phase. The largest gain was 0.09 J/m², or 8% of their mean surface energy. The records give the forms so found, but a film with no such start may have missed as much. With hydrogen on the faces, the levels depend on which of several nearly tied arrangements is lowest. In 33 of our first 94 watered films with several forms, those within 0.1 eV of each other differed by over 0.5 eV in the vacuum's step, and by up to 1.9 eV, or 30% of an ionisation energy. One-shot gaps are wider than self-consistent ones by 10% in TiO2, 32% in CeO2, and within 5% of them in our other compounds that had both."], "members": [{"member": "HfO2", "r²SCAN+rVV10": 4.64, "one-shot HSE06": 5.89}, {"member": "ZrO2", "r²SCAN+rVV10": 4.26, "one-shot HSE06": 5.49}, {"member": "Hf0.5Zr0.5O2", "r²SCAN+rVV10": 4.28, "one-shot HSE06": 5.51}], "agreement": {"margin": 0.05, "one-shot HSE06 against r²SCAN+rVV10": {"on_each_member's_sign": {"agree": 3, "disagree": 0}, "on_each_pair's_order": {"agree": 2, "disagree": 0, "too_close_to_tell": 1}, "mean_difference": 1.24, "mean_absolute_difference_as_percent_of_the_mean_size": 28.1, "mean_absolute_difference_in_changes_between_members_as_percent_of_their_mean_size": 5.3}}}, {"quantity": "the crystal's ionisation energy through the film's faces, as their mean, in eV", "methods_and_checks": ["Single points, in VASP unless another code is named, on r²SCAN+rVV10 structures that the learned potential PET-MAD searched, at 0 K with static nuclei. One-shot HSE06 is HSE06's energy and levels on r²SCAN+rVV10's orbitals, without self-consistency. The crystals' ionisation energies in HSE06, one-shot or self-consistent, against 9 from photoemission on oxides and GaN: 7% off on average (our mark is 10%), and 3 are too large in size; the changes between them are 71% off (mark 50%), and 24 of 27 go the right way. This missed our marks. A search with twice the effort, from another seed, found a lower form, by over 0.02 J/m², in 3 of 34 films with an ending or moved ions that keep their phase. The largest gain was 0.09 J/m², or 8% of their mean surface energy. The records give the forms so found, but a film with no such start may have missed as much. With hydrogen on the faces, the levels depend on which of several nearly tied arrangements is lowest. In 33 of our first 94 watered films with several forms, those within 0.1 eV of each other differed by over 0.5 eV in the vacuum's step, and by up to 1.9 eV, or 30% of an ionisation energy. One-shot gaps are wider than self-consistent ones by 10% in TiO2, 32% in CeO2, and within 5% of them in our other compounds that had both."], "members": [{"member": "HfO2", "r²SCAN+rVV10": 7.23, "one-shot HSE06": 7.98}, {"member": "ZrO2", "r²SCAN+rVV10": 7.02, "one-shot HSE06": 7.77}, {"member": "Hf0.5Zr0.5O2", "r²SCAN+rVV10": 7.02, "one-shot HSE06": 7.77}], "agreement": {"margin": 0.05, "one-shot HSE06 against r²SCAN+rVV10": {"on_each_member's_sign": {"agree": 3, "disagree": 0}, "on_each_pair's_order": {"agree": 2, "disagree": 0, "too_close_to_tell": 1}, "mean_difference": 0.75, "mean_absolute_difference_as_percent_of_the_mean_size": 10.6, "mean_absolute_difference_in_changes_between_members_as_percent_of_their_mean_size": 0.0}}}, {"quantity": "the energy of the change from the bare film, against free HF at 0 K, in eV for each pair of charges", "methods_and_checks": ["Single points, in VASP unless another code is named, on r²SCAN+rVV10 structures that the learned potential PET-MAD searched, at 0 K with static nuclei. One-shot HSE06 is HSE06's energy and levels on r²SCAN+rVV10's orbitals, without self-consistency. It hasn't been checked against measurements. A search with twice the effort, from another seed, found a lower form, by over 0.02 J/m², in 3 of 34 films with an ending or moved ions that keep their phase. The largest gain was 0.09 J/m², or 8% of their mean surface energy. The records give the forms so found, but a film with no such start may have missed as much."], "members": [{"member": "HfO2", "r²SCAN+rVV10": -3.152, "r²SCAN": -2.994, "PBEsol": -2.815, "LDA": -3.165, "one-shot HSE06": -2.726}, {"member": "ZrO2", "r²SCAN+rVV10": -2.882, "r²SCAN": -2.719, "PBEsol": -2.515, "LDA": -2.891, "one-shot HSE06": -2.46}, {"member": "Hf0.5Zr0.5O2", "r²SCAN+rVV10": -2.954, "r²SCAN": -2.793, "PBEsol": -2.619, "LDA": -2.963, "one-shot HSE06": -2.512}], "agreement": {"margin": 0.03, "all methods": {"on_each_member's_sign": {"agree": 3, "disagree": 0}, "on_each_pair's_order": {"agree": 3, "disagree": 0}}, "r²SCAN against r²SCAN+rVV10": {"on_each_member's_sign": {"agree": 3, "disagree": 0}, "on_each_pair's_order": {"agree": 3, "disagree": 0}, "mean_difference": 0.161, "mean_absolute_difference_as_percent_of_the_mean_size": 5.4, "mean_absolute_difference_in_changes_between_members_as_percent_of_their_mean_size": 1.9}, "PBEsol against r²SCAN+rVV10": {"on_each_member's_sign": {"agree": 3, "disagree": 0}, "on_each_pair's_order": {"agree": 3, "disagree": 0}, "mean_difference": 0.346, "mean_absolute_difference_as_percent_of_the_mean_size": 11.6, "mean_absolute_difference_in_changes_between_members_as_percent_of_their_mean_size": 11.9}, "LDA against r²SCAN+rVV10": {"on_each_member's_sign": {"agree": 3, "disagree": 0}, "on_each_pair's_order": {"agree": 3, "disagree": 0}, "mean_difference": -0.0103, "mean_absolute_difference_as_percent_of_the_mean_size": 0.3, "mean_absolute_difference_in_changes_between_members_as_percent_of_their_mean_size": 1.5}, "one-shot HSE06 against r²SCAN+rVV10": {"on_each_member's_sign": {"agree": 3, "disagree": 0}, "on_each_pair's_order": {"agree": 3, "disagree": 0}, "mean_difference": 0.43, "mean_absolute_difference_as_percent_of_the_mean_size": 14.4, "mean_absolute_difference_in_changes_between_members_as_percent_of_their_mean_size": 7.4}}}, {"quantity": "the mean surface stress, in N/m", "methods_and_checks": ["Single points, in VASP unless another code is named, on r²SCAN+rVV10 structures that the learned potential PET-MAD searched, at 0 K with static nuclei. One-shot HSE06 is HSE06's energy and levels on r²SCAN+rVV10's orbitals, without self-consistency. It hasn't been checked against measurements. A search with twice the effort, from another seed, found a lower form, by over 0.02 J/m², in 3 of 34 films with an ending or moved ions that keep their phase. The largest gain was 0.09 J/m², or 8% of their mean surface energy. The records give the forms so found, but a film with no such start may have missed as much."], "members": [{"member": "HfO2", "r²SCAN+rVV10": 3.67}, {"member": "ZrO2", "r²SCAN+rVV10": 3.5}, {"member": "Hf0.5Zr0.5O2", "r²SCAN+rVV10": 3.9}]}, {"quantity": "the vacuum's level beside the polarisation's negative face, over that beside its positive one, in eV", "methods_and_checks": ["Single points, in VASP unless another code is named, on r²SCAN+rVV10 structures that the learned potential PET-MAD searched, at 0 K with static nuclei. One-shot HSE06 is HSE06's energy and levels on r²SCAN+rVV10's orbitals, without self-consistency. It hasn't been checked against measurements. A search with twice the effort, from another seed, found a lower form, by over 0.02 J/m², in 3 of 34 films with an ending or moved ions that keep their phase. The largest gain was 0.09 J/m², or 8% of their mean surface energy. The records give the forms so found, but a film with no such start may have missed as much. With hydrogen on the faces, the levels depend on which of several nearly tied arrangements is lowest. In 33 of our first 94 watered films with several forms, those within 0.1 eV of each other differed by over 0.5 eV in the vacuum's step, and by up to 1.9 eV, or 30% of an ionisation energy."], "members": [{"member": "HfO2", "r²SCAN+rVV10": -1.43, "r²SCAN": -1.43, "PBEsol": -1.36, "LDA": -1.36}, {"member": "ZrO2"}, {"member": "Hf0.5Zr0.5O2", "r²SCAN+rVV10": -1.19, "r²SCAN": -1.19, "LDA": -1.14}]}, {"quantity": "the polar shift in the film's middle, as a percentage of the crystal's", "methods_and_checks": ["Single points, in VASP unless another code is named, on r²SCAN+rVV10 structures that the learned potential PET-MAD searched, at 0 K with static nuclei. One-shot HSE06 is HSE06's energy and levels on r²SCAN+rVV10's orbitals, without self-consistency. It hasn't been checked against measurements. A search with twice the effort, from another seed, found a lower form, by over 0.02 J/m², in 3 of 34 films with an ending or moved ions that keep their phase. The largest gain was 0.09 J/m², or 8% of their mean surface energy. The records give the forms so found, but a film with no such start may have missed as much. With hydrogen on the faces, the levels depend on which of several nearly tied arrangements is lowest. In 33 of our first 94 watered films with several forms, those within 0.1 eV of each other differed by over 0.5 eV in the vacuum's step, and by up to 1.9 eV, or 30% of an ionisation energy."], "members": [{"member": "HfO2", "r²SCAN+rVV10": 103.0}, {"member": "ZrO2", "r²SCAN+rVV10": 103.0}, {"member": "Hf0.5Zr0.5O2", "r²SCAN+rVV10": 105.0}]}]}